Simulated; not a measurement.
{"formula": "TiNiRuGa", "space_group": "F-43m", "property": "plasma frequency and Fermi velocity", "method": {"name": "r²SCAN", "program": "The DFT code and BoltzTraP2 26.3.1", "known_error": "In our tests on 28 metals, its plasma frequencies missed the measured ones by 13% in the median and were mostly too high, most of all in the magnets Fe and FeSn, at 1.7 and 2.6 times the measured."}, "notes": ["BoltzTraP2 interpolated the bands from 145 irreducible k-points. The sums over the Fermi surface are at 300 K, without spin–orbit coupling. The plasma frequency is Drude's, unscreened. All electrons are taken to have one mean free path λ, which isn't calculated. Correlations that make electrons heavier are left out.", "These are the figures of the magnetic order that is given, and can change much with that order."], "caution": "The crystal's structure or ground state is in some doubt; see the notes after the results.", "structure": {"cell": {"a": 5.968}, "sites": [["Ti", "4a", 0, 0, 0], ["Ni", "4c", 0.25, 0.25, 0.25], ["Ru", "4d", 0.75, 0.75, 0.75], ["Ga", "4b", 0.5, 0.5, 0.5]], "relaxed_in": "r²SCAN", "starting_structure": "a calculated one from the Open Quantum Materials Database"}, "values": {"plasma_frequency_eV": 3.62, "rms_fermi_velocity_1e5_m_per_s": 3.59, "resistivity_times_mean_free_path_1e-16_ohm_m2": 14.2, "spin_polarisation_of_current_percent": 55}, "ground_state": {"method": "r²SCAN", "program": "dft", "energy_above_hull_meV_per_atom": 38, "magnetic_order": "ferromagnetic"}, "notes_on_the_results": {"notes": ["The mean plasma frequency is 3.19 eV for the majority spin and 1.71 eV for the minority spin, which add in squares. In these sums the two spins have 0.32 and 0.20 states per eV and atom, with root-mean-square velocities of 4.05 and 2.71 × 10⁵ m/s. With one relaxation time, the current's spin polarisation is 55%, in favour of the majority spin.", "The remaining notes are on the crystal's structure and ground state.", "DFT often gives a metal weak moments that the real one lacks, so this one's may not be real."]}, "run_times": {"this_property": ["r²SCAN single point with band energies, 3 runs (4 atoms, 16×16×16 k-mesh, spin-polarised): from 21 s (bands at 145 k-points) to 40 s (bands at 320 k-points) on 4 vCPUs (AMD EPYC), summing to 85 s.", "BoltzTraP2, band interpolation and Boltzmann transport, 2 runs (4 atoms, 8 bands): 5 s (56 irreducible k-points) and 7 s (145 irreducible k-points) on 4 vCPUs (AMD EPYC).", "Together these used 6.5 vCPU-minutes."]}}